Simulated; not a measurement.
{"property": "core-level binding energies and their shifts (XPS)", "surface": "bare C54-TiSi₂(001)", "species": "GaMe3 (trimethylgallium), adsorbed whole. Its Ga is bonded to 1 Si and 1 Ti of the surface; 2 of its H are each bonded to 1 Ti of the surface; 2 of its C are each bonded to 1 Ti of the surface.", "structure_from": "r²SCAN+rVV10 in our DFT code relaxed it, after a search with a learned potential. It's the lowest structure found in which the adsorbate stays whole, but the search also met a lower product of a reaction. In that functional it lies at -1.55 eV from the clean slab and the free adsorbate.", "series": ["Core levels after adsorption of compounds of Ga on bare C54-TiSi₂(001), changing the ligands", "Core levels after adsorption of the compounds MMe3 on bare C54-TiSi₂(001), changing the central atom M", "Core levels after adsorption of GaMe3 on bare silicides and aluminides, changing the compound"], "slab": "The slab was cut from the bulk crystal, with 4 atomic layers. The lowest 2 are held at the bulk's places. Here its cell has 32 Ti, 64 Si, Ga, 3 C and 9 H in all, on 1.57 nm², which makes 0.64 of the added species per nm². This four-layer slab takes a slight (2×1) distortion, which is calculated and not a measured one. The clean face is metastable, as a rearranged form of a slab of 96 atoms lies about 1.1 eV lower in r²SCAN+rVV10.", "definition": "A binding energy is the energy that takes one electron out of that atom's core shell, with the other electrons relaxed and the nuclei held, as in the main line of an X-ray photoelectron spectrum (XPS). It counts from the Fermi level. For a shift from a gas, the clean face's work function is added. A shift is this line less the other, so that a positive one is a higher binding energy. Its initial-state part is the change in the depth of the shell's Kohn–Sham level without a hole, and its final-state part is the rest, which is negative where the hole is better screened. Satellites, multiplets and vibrations are left out.", "method": "Plane-wave PAW DFT in VASP 6.6.1, in r²SCAN, RPBE and PBEsol, all on that one structure, with a cutoff of 450 eV, real-space projectors, Gaussian smearing of 0.15 eV, a Γ-centred 3×3 mesh, and the Coulomb kernel cut off across the vacuum. The PAW files are Ti_sv, Si_GW, Ga_d, C and H. Each energy is the difference of two self-consistent total energies, with and without the hole (ΔSCF). The hole is spherical and has no spin, and the rest of the core is frozen. The runs have no spin. The electron goes to the Fermi level. Our own classical correction, for a charge and its mirror image with the calculated dipole, takes out the repulsion of the hole's periodic images. Charges are Bader's, from critic2, and count the hole's own. They're only a rough guide to a shift, since a hole makes its atom's basin swell, and the border between two atoms of one element moves easily. So a species' gain of Bader electrons overstates what the hole draws from the slab, most of all where its atom is bonded to the surface. A bond here is a distance within about 0.4 Å of the sum of two covalent radii.", "scale": "The calculation gives only differences, so each functional is made to match one measured line of each element, which no shift depends on: Ga 2p3/2 at 1116.4 eV from the Fermi level in gallium (as given by the X-Ray Data Booklet); C 1s at 290.84 eV in CH4 gas (as given by Wang and Chong, 2025); Ti 2p3/2 at 453.8 eV from the Fermi level in titanium (as given by the X-Ray Data Booklet); Si 2p3/2 at 107.1 eV in SiH4 gas (our estimate from the 107.3 eV that Ozaki et al., 2016 give for Si 2p, which we take for the doublet's centre).", "known_errors": "Our lab check was on faces of metals, clean and with atoms or small molecules. r²SCAN missed 19 measured shifts of the substrate's own top atoms by 0.07 eV on average, or 20% of their mean size (RPBE by 0.06 eV and PBEsol by 0.06 eV), and by 0.1 at most, and had the right sign in 15 of the 15 of 0.2 eV or more. It missed 34 binding energies by 0.20 eV on average, or 0.05% (RPBE by 0.26 eV and PBEsol by 0.27 eV), and by 0.7 at most. In a change of those from one species or surface to another it missed by 0.29 eV, or 23% of the changes' mean size. That met our own marks. It had no case like this one, with such a species on this sort of substrate, so these values' errors may be larger. The scale of Ga and Ti is set in a metallic crystal, and carries over to other materials less well. On such scales r²SCAN's binding energies of gases were off from measurements by -0.1 to +0.1 eV for Sn, -1.2 to -0.3 eV for Ti, -1.1 to -0.3 eV for Cr, +0.3 to +0.4 eV for Fe and +0.2 to +0.9 eV for Co (at most 0.3%), and no other element was tested. A distance between such a line and another element's has that error too, and shifts between like compounds should be surer. On the molecules by which we chose the PAW files, r²SCAN's shifts differed on average from those of all-electron PySCF, whose whole core relaxes, by 0.04 eV for Ga (2%; 4 molecules; 0.29 eV in the final-state part alone), 0.05 eV for C (1%; 10 molecules; 0.03 eV in the final-state part alone), 0.09 eV for Ti (3%; 3 molecules; 0.10 eV in the final-state part alone) and 0.18 eV for Si (7%; 6 molecules; 0.11 eV in the final-state part alone). In tests on Al, Cu or Ru, a line moved by 0.02 eV on average and 0.07 at most with the holes twice as far apart, at the same coverage (6 holes, in PBEsol); by 0.01 eV on average and 0.02 at most with a finer k-mesh (6 holes, in PBEsol); by 0.04 eV on average and 0.14 at most with a cutoff of 600 eV and exact projectors (6 holes, in r²SCAN). At the top of a tall species the holes' distance moved one by 0.11 eV. No thicker slab of a metal was tested. No shift of a surface species from a free molecule was checked against measurements, and such a one also has the error of the face's vacuum level. The lines are for this coverage, and include the field of the species in the other cells. In three PBEsol tests outside metals, a quarter of the coverage moved a line by 0.14 to 0.37 eV, or 14 to 27% of the species' change to the vacuum level. A line also depends on its structure: bonds 0.02 Å shorter moved one molecule's Hf 4f by 0.22 eV.", "substrate": {"about": "Its own lines are of a hole in a supercell of 108 atoms of the bulk crystal, at the slab's calculated lattice. The scales' crystals have lattices of their own, so even a pure metal's line can differ a little from the one that sets its scale.", "binding_energy_eV": {"Ti 2p3/2": {"r²SCAN": 453.35, "RPBE": 453.39, "PBEsol": 453.36}, "Si 2p3/2": {"r²SCAN": 98.97, "RPBE": 99.08, "PBEsol": 99.16}}, "clean_face's_work_function_eV": {"r²SCAN": 3.76, "RPBE": 3.66, "PBEsol": 3.84}, "work_function_with_the_species_in_r²SCAN_eV": 3.76}, "lines": [{"line": "Ga 2p3/2", "atom": "Ga1", "which_is": "Ga in GaMe3, bonded to 3 C, and to Si and Ti of the surface", "atoms_like_it_with_itself": 1, "bond_lengths_ang": {"C": [1.99, 2.04, 2.05], "surface Si": [2.46], "surface Ti": [3.1]}, "height_over_the_clean_face's_outermost_heavy_atom_ang": 2.2, "binding_energy_eV": {"r²SCAN": 1116.3, "RPBE": 1116.25, "PBEsol": 1116.23}, "shifts": [{"from": "free GaMe3's Ga bonded to 3 C", "eV": {"r²SCAN": -3.1, "RPBE": -3.1, "PBEsol": -3.0}, "initial-state_part_in_r²SCAN_eV": -0.14, "final-state_part_in_r²SCAN_eV": -2.96}], "in_r²SCAN": {"bader_charge_without_and_with_the_hole_e": [1.01, 0.98], "species'_gain_of_bader_electrons_with_the_hole": 0.83, "correction_for_the_hole's_images_already_included_eV": -0.01}}, {"line": "C 1s", "atom": "C2", "which_is": "C in GaMe3, bonded to 3 H and Ga, and to Ti of the surface", "atoms_like_it_with_itself": 2, "bond_lengths_ang": {"H": [1.09, 1.09, 1.11], "Ga": [2.04], "surface Ti": [2.62]}, "height_over_the_clean_face's_outermost_heavy_atom_ang": 2.6, "binding_energy_eV": {"r²SCAN": 284.0, "RPBE": 284.01, "PBEsol": 284.06}, "shifts": [{"from": "free GaMe3's C bonded to 3 H and Ga", "eV": {"r²SCAN": -1.82, "RPBE": -1.89, "PBEsol": -1.77}, "initial-state_part_in_r²SCAN_eV": 0.73, "final-state_part_in_r²SCAN_eV": -2.55}], "in_r²SCAN": {"bader_charge_without_and_with_the_hole_e": [-0.54, -1.24], "species'_gain_of_bader_electrons_with_the_hole": 0.51, "correction_for_the_hole's_images_already_included_eV": -0.03}}, {"line": "C 1s", "atom": "C3", "which_is": "C in GaMe3, bonded to 3 H and Ga", "atoms_like_it_with_itself": 1, "bond_lengths_ang": {"H": [1.09, 1.09, 1.09], "Ga": [1.99]}, "height_over_the_clean_face's_outermost_heavy_atom_ang": 3.2, "binding_energy_eV": {"r²SCAN": 283.55, "RPBE": 283.59, "PBEsol": 283.62}, "shifts": [{"from": "free GaMe3's C bonded to 3 H and Ga", "eV": {"r²SCAN": -2.27, "RPBE": -2.31, "PBEsol": -2.22}, "initial-state_part_in_r²SCAN_eV": -0.09, "final-state_part_in_r²SCAN_eV": -2.18}], "in_r²SCAN": {"bader_charge_without_and_with_the_hole_e": [-0.41, -1.23], "species'_gain_of_bader_electrons_with_the_hole": 0.45, "correction_for_the_hole's_images_already_included_eV": -0.06}}, {"line": "Ti 2p3/2", "atom": "Ti4", "which_is": "surface Ti bonded to H and 8 Si, and to C and Ga of the species", "atoms_like_it_with_itself": 1, "bond_lengths_ang": {"H": [2.11], "Si": "2.62 to 2.87", "species C": [2.62], "species Ga": [3.1]}, "height_over_the_clean_face's_outermost_heavy_atom_ang": 0.1, "binding_energy_eV": {"r²SCAN": 454.03, "RPBE": 454.01, "PBEsol": 453.98}, "shifts": [{"from": "the substrate's own line", "eV": {"r²SCAN": 0.68, "RPBE": 0.62, "PBEsol": 0.62}, "initial-state_part_in_r²SCAN_eV": 1.05, "final-state_part_in_r²SCAN_eV": -0.37}], "in_r²SCAN": {"bader_charge_without_and_with_the_hole_e": [1.29, 0.89], "correction_for_the_hole's_images_already_included_eV": 0.0}}, {"line": "Si 2p3/2", "atom": "Si5", "which_is": "surface Si bonded to 2 Si and 4 Ti, and to Ga of the species", "atoms_like_it_with_itself": 1, "bond_lengths_ang": {"Si": [2.44, 2.53], "Ti": [2.61, 2.62, 2.69, 2.75], "species Ga": [2.46]}, "height_over_the_clean_face's_outermost_heavy_atom_ang": -0.1, "binding_energy_eV": {"r²SCAN": 98.94, "RPBE": 99.04, "PBEsol": 99.15}, "shifts": [{"from": "the substrate's own line", "eV": {"r²SCAN": -0.04, "RPBE": -0.03, "PBEsol": -0.01}, "initial-state_part_in_r²SCAN_eV": 0.04, "final-state_part_in_r²SCAN_eV": -0.08}], "in_r²SCAN": {"bader_charge_without_and_with_the_hole_e": [-0.67, -1.22], "correction_for_the_hole's_images_already_included_eV": 0.0}}, {"line": "Ti 2p3/2", "atom": "Ti6", "which_is": "surface Ti bonded to H and 8 Si, and to C of the species", "atoms_like_it_with_itself": 1, "bond_lengths_ang": {"H": [2.11], "Si": "2.61 to 2.86", "species C": [2.61]}, "height_over_the_clean_face's_outermost_heavy_atom_ang": 0.1, "binding_energy_eV": {"r²SCAN": 454.02, "RPBE": 454.0, "PBEsol": 453.98}, "shifts": [{"from": "the substrate's own line", "eV": {"r²SCAN": 0.67, "RPBE": 0.61, "PBEsol": 0.62}, "initial-state_part_in_r²SCAN_eV": 1.04, "final-state_part_in_r²SCAN_eV": -0.37}], "in_r²SCAN": {"bader_charge_without_and_with_the_hole_e": [1.29, 0.89], "correction_for_the_hole's_images_already_included_eV": 0.0}}], "agreement_of_the_functionals": {"shifts_whose_sign_they_agree_on": 5, "shifts_whose_sign_they_disagree_on": 0, "other_shifts_within_0.1_eV_of_zero_in_one_or_more": 1, "their_mean_span": "0.08 eV, or 5% of the shifts' mean size"}, "clean_face's_top_atoms'_binding_energies_in_r²SCAN_eV": ["Si bonded to 2 Si and 4 Ti, 0.1 Å deep: 99.04", "Ti bonded to 8 Si, 0.1 Å deep: 453.74", "Ti bonded to 10 Si, 2.2 Å deep: 453.35", "Ti bonded to 10 Si, 2.1 Å deep: 453.68", "Si bonded to 2 Si and 5 Ti, 2.2 Å deep: 99.11"], "structure": {"about": "In Å, with z along the outward normal. The atoms with lines are numbered, and the rest of the species and the slab's nearest atoms follow.", "cell_ang": [[12.547, 0.0, 0.0], [-1.763, 12.492, 0.0], [0.0, 0.0, 21.0]], "atoms": ["Ga1 0.00 0.00 0.00", "C2 1.95 -0.41 0.44", "C3 -0.60 1.60 1.02", "Ti4 2.26 0.09 -2.11", "Si5 -0.31 0.84 -2.29", "Ti6 -1.86 -1.42 -2.12", "H 0.00 2.47 0.78", "H -0.52 1.41 2.09", "H -1.65 1.82 0.80", "C -1.23 -1.58 0.42", "H -1.64 -1.24 1.37", "H -0.67 -2.50 0.58", "H -2.18 -1.90 -0.09", "H 2.88 -0.11 -0.10", "H 2.06 0.16 1.37", "H 2.08 -1.47 0.66", "Si -0.68 1.99 -4.42", "Si -2.84 1.03 -2.27", "Ti 0.20 -0.67 -4.36", "Si -1.55 -2.77 -4.33", "Si 1.95 1.46 -4.32", "Ti -1.22 3.30 -2.28", "Si 3.27 -2.34 -2.29", "Si -2.50 -0.16 -4.36", "Si 2.89 -1.15 -4.37", "Si 1.47 2.84 -2.20", "Si 0.73 -2.21 -2.37", "Si -3.77 -3.39 -2.21", "Si 4.19 2.09 -2.20", "Si 5.07 -0.29 -2.20", "Si -4.66 -1.01 -2.21", "Si -1.11 -4.18 -2.20", "Ti -4.29 -2.21 -4.42", "Ti 4.69 0.90 -4.42"]}, "run_times": ["the ground state of a slab in VASP, in PBEsol and then RPBE and then r²SCAN (109 atoms): 2,740 s on 16 vCPUs (Intel Xeon).", "a core hole of a slab in VASP, in PBEsol and then RPBE and then r²SCAN, 6 runs (109 atoms): 2,157 to 5,730 s each on 16 vCPUs (AMD EPYC, Intel Xeon)."]}